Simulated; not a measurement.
{"formula": "Yb3Co", "space_group": "Pnma", "property": "electric field gradients and quadrupole couplings", "method": {"name": "r²SCAN", "program": "dft", "known_error": "In our tests on 74 crystals, none a known magnet or with a U, 83 quadrupole couplings lay typically 10% from the measured ones, but small ones can be far off, and in four salts with nearly degenerate d orbitals Fe's Mössbauer splittings were mostly 1.6 to 3 times too large."}, "notes": ["The gradients are for atoms at rest. Vzz is the tensor's principal value of largest size. A coupling is the size of eQVzz/h, for the isotope's tabulated quadrupole moment Q (Stone, IAEA, INDC(NDS)-0833, 2021). A site's number counts its element's sites in the structure's order.", "Spin–orbit coupling is left out, which can move the gradients at and beside Yb. In our tests it moved some heavy elements' by next to nothing, and Bi's in Bi₂Se₃ by over half.", "The remaining notes are on the crystal's structure and ground state.", "r²SCAN binds trivalent Yb too weakly, by about 0.6 eV for each Yb atom beyond its usual error, and divalent YbCl₂ by 0.4, in our tests against measurement. It also puts Yb's filled 4f levels too high, which narrows the gap of a compound of divalent Yb or closes it. r²SCAN puts the magnetic metals Cr, Fe and Co too low in energy beside many of their compounds, so one that has been made can seem unstable, most of all where that element is among its competing phases.", "A non-collinear magnetic order, of which none was calculated, may be lower.", "r²SCAN can give a metal moments that are too large, or that the real one lacks, and can choose the wrong order."], "caution": "Some of these results are doubtful; see the notes after them.", "structure": {"cell": {"a": 7.344, "b": 9.135, "c": 6.188}, "sites": [["Yb", "4c", 0.0376, 0.25, 0.1353], ["Yb", "8d", 0.1737, 0.0638, 0.6575], ["Co", "4c", 0.3789, 0.25, 0.9475]], "relaxed_in": "r²SCAN", "starting_structure": "a calculated one from the Materials Project"}, "values": {"sites": {"Yb1": {"Vzz_1e21_V_per_m2": null}, "Yb2": {"Vzz_1e21_V_per_m2": null}, "Co": {"Vzz_1e21_V_per_m2": 1.2, "asymmetry": 0.65, "Vzz_axis": "at 16° to its shortest bond (to Yb)", "isotope": "59Co", "quadrupole_coupling_size_MHz": 12.1, "highest_NQR_line_MHz": 2.49}}}, "ground_state": {"method": "r²SCAN", "program": "dft", "energy_above_hull_meV_per_atom": 84, "magnetic_order": "antiferromagnetic"}, "notes_on_the_results": {"notes": ["In 10²¹ V/m², Vzz comes out as +9.45 (asymmetry 0.45) at Yb1 and +7.74 (asymmetry 0.45) at Yb2. That isn't given as a value, since the f shell may be partly filled, and this calculation can't be relied on for which of its orbitals are filled.", "By Löwdin's projections, Co's d orbitals hold 7.90 electrons, and dxy + dx²−y² − (dxz + dyz)/2 − dz² is −0.02, with z along the axis of Vzz. These counts move charge from anions to cations, so they compare only between sites with like neighbours, and to about 0.03 electron. A positive imbalance makes Vzz more positive, but uneven p orbitals, which aren't counted, often outweigh it.", "The gradients are those of the magnetic state, whose order, uneven filling of the orbitals or slight distortion can give a site a gradient or an asymmetry that the structure's symmetry forbids. Where it makes a site's atoms differ, the largest is given. Vzz runs from +6.53 to +7.74 at Yb2. An NQR line leaves out the hyperfine field of that order, which would split it.", "The remaining notes are on the crystal's structure and ground state.", "In its magnetic order, a distortion strains the crystal by up to 0.3% and shifts atoms by up to 0.03 Å, which is averaged out in the structure that is given.", "Spin–orbit coupling takes the ground state's density of states at the Fermi level from 1.52 to 3.80 per eV per atom. So large a change may come from a sharp peak, and is then unreliable."]}, "run_times": {"this_property": ["r²SCAN single point with electric field gradients, with its SCF unconverged (32 atoms, 120 k-points, spin-polarised): 18 min on 16 vCPUs (AMD EPYC).", "r²SCAN single point with electric field gradients, 2 runs (32 atoms, spin-polarised): 10 min (72 k-points) and 20 min (120 k-points) on 16 vCPUs (AMD EPYC).", "r²SCAN single point, with its SCF unconverged (32 atoms, 120 k-points, spin-polarised): 23 min on 16 vCPUs (AMD EPYC).", "r²SCAN single point (32 atoms, 120 k-points, spin-polarised): 92 min on 32 vCPUs (Intel Xeon).", "Together these used 68 vCPU-hours."]}}